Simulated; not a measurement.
{"formula": "Co2HfAl", "space_group": "Fm-3m", "property": "surface energy and work function", "of": {"face": "(1 1 1)", "terminations": ["half a plane of Co, with Al at 0.87 Å beneath it as cut", "half a plane of Co, with Hf at 0.87 Å beneath it as cut"]}, "method": {"name": "r²SCAN on a slab", "program": "dft", "known_error": "In our r²SCAN tests on four faces of Fe and Ni, work functions were 0.25 to 1.0 eV too low, and Fe's mean surface energy matched measurement; other magnets' are untested."}, "notes": ["The slab was started in the crystal's magnetic order, and no other was tried at the face.", "The surface stress is rough: in our test on one face of a metal, it went from 0.8 to 1.9 N/m with the mesh and the thickness.", "The moments are sizes, for each element's outermost atoms, however deep those lie. Each is within a sphere whose radius is about 0.4 of its atom's shortest bond, so a change in that bond at the face changes the value by that alone.", "The cut leaves half of one plane on each side, and a face that ends in a whole plane can have very different values.", "The slab's two sides differ, so its energy and stress are their means, and any pair of numbers is in the order of the terminations.", "The slab is bare and stoichiometric. A learned potential (PET-OMat) chose its cut and starting positions, from which r²SCAN relaxed it, with its middle held. A reconstruction may have been missed, and no other thickness was tried.", "The values leave out spin–orbit coupling.", "The remaining notes are on the crystal's structure and ground state.", "r²SCAN can give a metal moments that are too large, or that the real one lacks, and can choose the wrong order."], "caution": "The crystal's structure or ground state is in some doubt; see the notes after the results.", "values": {"mean_surface_energy_J_per_m2": 2.76, "work_function_eV": [4.1, 3.57], "mean_tensile_surface_stress_averaged_over_directions_N_per_m": 2.3, "outer_atoms_move_out_from_slab_middle_A": [{"Co": -0.19}, {"Co": -0.23}], "moment_within_spheres_of_topmost_atoms_μB": [{"Co": 1.84}, {"Co": 1.64}], "their_moment_within_spheres_in_the_crystal_μB": [{"Co": 1.17}, {"Co": 1.17}]}, "structure": {"cell": {"a": 6.029}, "sites": [["Co", "8c", 0.25, 0.25, 0.25], ["Hf", "4a", 0, 0, 0], ["Al", "4b", 0.5, 0.5, 0.5]], "relaxed_in": "r²SCAN", "starting_structure": "a calculated one from the Materials Project", "slab": {"atoms": 24, "thickness_A": 10.4, "surface_cell": {"a": 4.31, "b": 7.31, "gamma": 90.0}}}, "ground_state": {"method": "r²SCAN", "program": "dft", "energy_above_hull_meV_per_atom": 0, "magnetic_order": "antiferromagnetic"}, "notes_on_the_results": {"notes": ["The cut breaks 19.1 Co–Al (2.61 Å), 19.1 Co–Co (2.95 to 3.05 Å), 19.1 Co–Hf (2.61 Å) and 19.1 Hf–Al (2.95 to 3.05 Å) bonds per nm², for the two new faces together.", "Another cut of this face gives 2.71 J/m², as the mean of its two sides.", "Another cut of this face gives 2.87 J/m².", "The remaining notes are on the crystal's structure and ground state.", "In its magnetic order, a distortion strains the crystal by up to 2.1%, which is averaged out in the structure that is given."]}, "run_times": {"this_property": ["The learned potential PET-OMat, first guess at the structure, which DFT may not use (8 atoms): 8 s on 4 vCPUs (Intel Xeon).", "The learned potential PET-OMat, screening and relaxations of candidate slabs, 3 runs (at most 96 atoms): from 27 s (1 face) to 77 s (8 faces) on 16 vCPUs, summing to 2.3 min.", "r²SCAN relaxation in a fixed cell, 6 runs (spin-polarised, cell with vacuum): from 60 s (24 atoms, 63 k-points, 4 steps) to 3.7 min (48 atoms, 27 k-points, 6 steps) on 16 vCPUs, summing to 9.9 min.", "r²SCAN single point, 8 runs (spin-polarised): from 12 s (8 atoms, 1,859 k-points) to 3.0 min (48 atoms, 52 k-points, cell with vacuum) on 16 vCPUs, summing to 11 min.", "r²SCAN single point, 3 runs (spin-polarised): from 1.7 min (8 atoms, 2,080 k-points) to 3.3 min (8 atoms, 1,976 k-points) on 4 vCPUs (Intel Xeon), summing to 6.8 min.", "Together these used 6.7 vCPU-hours.", "These runs were for 6 cuts of its faces together."]}}